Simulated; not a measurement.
{"formula": "RbPaVO4", "space_group": "Imma", "property": "Bader charges", "method": {"name": "r²SCAN+U (U = 1 eV on V), with Bader's analysis of the density", "program": "our DFT code", "known_error": "In our tests on over 100 crystals, our DFT code's and VASP's mean charges of an element differed by 0.01 e in the median, and by about 0.3 e at most, in perchlorates, where our DFT code's match a calculation with all the electrons."}, "notes": ["A Bader charge is not an oxidation state: in a salt it's usually smaller, and in an alloy it also counts how the atoms share the space.", "Our own script averages the atoms' charges, and gives any maximum of the density on a bond between two like atoms of a non-metal or metalloid to those atoms.", "The values leave out spin–orbit coupling.", "The remaining notes are on the crystal's structure and ground state.", "Few compounds of Pa have been made, so a missing competing phase is likelier than usual.", "In our tests on oxides, the gap in r²SCAN with a U missed measured ones by 0.5 eV on average, and was about as often too wide as too narrow.", "r²SCAN+U can choose the wrong magnetic order, or give one to a crystal that really has none."], "caution": "The crystal's structure or ground state is in some doubt; see the notes after the results.", "structure": {"cell": {"a": 7.255, "b": 7.29, "c": 8.747}, "sites": [["Rb", "4e", 0, 0.25, 0.6146], ["Pa", "4a", 0, 0, 0], ["V", "4c", 0.25, 0.25, 0.25], ["O", "8h", 0, 0.0641, 0.234], ["O", "8i", 0.1818, 0.25, 0.0052]], "relaxed_in": "r²SCAN+U (U = 1 eV on V)", "starting_structure": "a calculated one from the Alexandria database"}, "values": {"mean_charges_e": {"Rb": 0.83, "Pa": 2.85, "V": 1.52, "O": -1.3}, "mean_basin_volumes_Å3": {"Rb": 24.8, "Pa": 17.1, "V": 12.3, "O": 15.4}}, "ground_state": {"method": "r²SCAN+U", "program": "our DFT code", "energy_above_hull_meV_per_atom": 217, "magnetic_order": "antiferromagnetic", "kind_of_order_is_decided_in_this_method": false}, "notes_on_the_results": {"notes": ["The remaining notes are on the crystal's structure and ground state.", "The magnetic order is undecided, since the lowest states are too close to rank with confidence.", "The gap depends on the order: in r²SCAN+U and on the same k-points, another state, with a net moment of 3.0 μB per formula unit, has a gap that is 0.06 eV narrower."]}, "run_times": {"this_property": ["Our DFT code, r²SCAN+U single point with Bader charges (28 atoms, 96 k-points, spin-polarised): 75 s on 16 vCPUs (Intel Xeon)."]}}